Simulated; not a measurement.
{"formula": "Pr4C2Cl5", "space_group": "Immm", "property": "electric field gradients and quadrupole couplings", "method": {"name": "r²SCAN", "program": "our DFT code", "known_error": "In our tests on 74 crystals, 83 quadrupole couplings of various elements lay typically 10% from the measured ones, and within 25% four times in five, though small ones can be far off."}, "notes": ["The gradients are for atoms at rest. Vzz is the tensor's principal value of largest size. A coupling is the size of eQVzz/h, for the isotope's tabulated quadrupole moment Q (Stone, IAEA, INDC(NDS)-0833, 2021). A site's number counts its element's sites in the structure's order.", "In our tests on five metals of lanthanides with 4f in the core, each relaxed in both codes, our DFT code's and VASP's gradients at atoms other than the lanthanide and Pt differed by up to a quarter, and small ones and their asymmetries by more.", "Any hyperfine field from the 4f moments of Pr is left out.", "The remaining notes are on the crystal's structure and ground state.", "Pr is calculated as trivalent, with its 4f electrons held in the core, so their moment and levels are left out. Its PAW file is pslibrary's, regenerated with an added f projector that was set by agreement with VASP."], "caution": "Some of these results are doubtful; see the notes after them.", "values": {"sites": {"Pr1": {"Vzz_1e21_V_per_m2": null}, "Pr2": {"Vzz_1e21_V_per_m2": null}, "C": {"Vzz_1e21_V_per_m2": -2.3, "asymmetry": 0.25}, "Cl1": {"Vzz_1e21_V_per_m2": -6.24, "asymmetry": 0.08, "Vzz_axis": "along c", "isotope": "35Cl", "quadrupole_coupling_size_MHz": 12.3, "highest_NQR_line_MHz": 6.17}, "Cl2": {"Vzz_1e21_V_per_m2": 1.93, "asymmetry": 0.73, "Vzz_axis": "at 52° to its shortest bond (to Pr)", "isotope": "35Cl", "quadrupole_coupling_size_MHz": 3.82, "highest_NQR_line_MHz": 2.07}}}, "structure": {"cell": {"a": 3.909, "b": 7.878, "c": 17.403}, "sites": [["Pr", "4g", 0, 0.2865, 0], ["Pr", "4i", 0, 0, 0.3281], ["C", "4i", 0, 0, 0.4595], ["Cl", "2b", 0, 0.5, 0.5], ["Cl", "8l", 0, 0.2263, 0.1678]], "relaxed_in": "r²SCAN", "starting_structure": "a calculated one from the Materials Project"}, "ground_state": {"method": "r²SCAN", "program": "our DFT code", "energy_above_hull_meV_per_atom": 0, "magnetic_order_without_4f_moments": "none"}, "notes_on_the_results": {"notes": ["In 10²¹ V/m², Vzz comes out as −5.24 (asymmetry 0.32) at Pr1 and +10.3 (asymmetry 0.88) at Pr2. That isn't given as a value, since the 4f electrons are frozen as a round shell, which leaves out their own gradient.", "By Löwdin's projections, Cl1's p orbital along the axis of Vzz holds 1.91 electrons, and the two across it 1.78 each on average; Cl2's p orbital along the axis of Vzz holds 1.80 electrons, and the two across it 1.83 each on average. These counts move charge from anions to cations, so they compare only between sites with like neighbours, and to about 0.03 electron. In our tests an imbalance of under 0.2 electron followed the gradient poorly.", "At C, a coarser mesh of k-points may change the gradient by up to a quarter, or by 0.04 × 10²¹ V/m² where it is small.", "Where the asymmetry is near 1, Vzz's sign and axis say little.", "The remaining notes are on the crystal's structure and ground state.", "Learned potentials relaxed some other structures of this formula and put them higher, and DFT didn't calculate them, so one may still be lower."]}, "run_times": {"this_property": ["Our DFT code, r²SCAN single point with electric field gradients, 2 runs (11 atoms): 6 s (400 k-points) and 15 s (784 k-points) on 16 vCPUs (AMD EPYC).", "Our DFT code, r²SCAN single point (11 atoms, 400 k-points): 12 s on 16 vCPUs (AMD EPYC).", "Together these used 8.8 vCPU-minutes."]}}